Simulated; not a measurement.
{"material": "amorphous SiO₂/largely crystalline HfO₂ with an oxide layer of 50% Al and 50% In", "family": "dipole layers between amorphous silica and largely crystalline hafnia", "design": {"dopant": "Al", "codopant": "In", "share": 50}, "added_cations_1e14_per_cm2": {"Al": 3.63, "In": 3.63}, "method": "Learned potentials made this structure. NEP89 quenched the two films, and PET-MAD relaxed them, and then, with every mass set to 25 u, melted the middle of the stack at 5000 K, held it at 3200 K for 4.5 ps, cooled it to 1400 K in 9 ps and then to 100 K, and relaxed it. r²SCAN at 500 eV (PAW, Γ point, dipole correction) then relaxed it for up to 12 steps, towards 0.12 eV/Å. Atoms tagged 0 stayed where the potentials put them, and those tagged 2 moved as one body. The undoped stacks' and crystalline oxides' values were calculated beforehand in the DFT code, with the same PAW files. A threshold shift is the vacuum step of a blank, which is the same stack with a layer of HfO₂, less this stack's.", "check_against_measurements": "This method missed its check: for six elements, differences between mean shifts were 0.32 V off, where 0.25 was allowed and predicting no change gives 0.44. That supports a large change's direction, and not its size. The other quantities are unchecked. Measured with Al alone, in other stacks: +40 mV for each 10¹⁴/cm² (Suarez-Segovia et al., IEEE Electron Device Letters), and +0.12 V for 0.56 nm of its oxide (Zheng et al., IEEE Transactions on Electron Devices, 2022). No measured shift was compared for In.", "limits": "There is no silicon channel, gate metal or fixed charge, and the layer was put at the interface by hand. The potentials have no explicit long-range electrostatics. PET-MAD's energies favour large dipoles more than r²SCAN's do, so it probably exaggerates differences between layers. The slab's free faces can set its gap. The melt's height is fixed by an assumed volume for each oxide, which the added thickness mostly repeats.", "note": "This is one small glass. Its step scatters from glass to glass by 0.6 to 1.2 V, depending on the layer, so only the mean of many is a prediction. A state's shares are as the DFT code divides it among the atoms, and another division would give other shares.", "zero_of_the_shifts": "The blank only adds HfO₂ to HfO₂, which should shift nothing, yet its vacuum step lies 0.26 ± 0.05 V from that of the stack with no layer, for an unknown cause. So the zero of these shifts is unsure by about that much, and those from the blank were mostly more negative than the measured ones.", "threshold_shift_of_all_cells_V": {"mean": 0.037, "standard_error": 0.075, "cells": 128, "mean_from_the_stack_with_no_layer": 0.302}, "r2SCAN": {"vacuum_step_hafnia_less_silica_eV": -2.267, "slab_gap_eV": 3.34, "highest_filled_state_shares": {"Si": 0.04, "O": 0.94, "Hf": 0.0, "Al": 0.01, "In": 0.01}, "lowest_empty_state_shares": {"Si": 0.04, "O": 0.54, "Hf": 0.04, "Al": 0.02, "In": 0.36}, "threshold_shift_V": 0.125, "largest_force_left_eV_per_angstrom": 0.099, "dopants": {"Al": {"effective_coordination_number": 4.12, "oxygen_bond_angstrom": 1.786, "share_of_its_oxygens_on_Si": 0.57, "share_of_its_oxygens_on_Hf": 0.43}, "In": {"effective_coordination_number": 4.59, "oxygen_bond_angstrom": 2.122, "share_of_its_oxygens_on_Si": 0.72, "share_of_its_oxygens_on_Hf": 0.33}}, "Si_O_Si_bridges": 38, "oxygens_on_one_Si": 20, "O_O_bonds": 0}, "structure_from_the_learned_potentials": {"cell_angstrom": [10.5, 10.5, 29.0], "elements": "Si Si O O O Si O Si Si O O Si O O Si O O O O O O Si O O Si Si Si Si O O O Si O O O O Si O Si O O O O O Si O O O Si O O Si O Si O O Si O O O Si O Si O O O O O Si O Si O Hf O Hf O O O O O O O O O Hf Hf Hf Hf O O O O O O O Hf Hf Hf O O O O O Hf Hf O O O O Hf O Hf O O O Hf O Hf Hf O Hf O O Hf O O O O Hf Hf Hf O Hf O O O O O Hf O Hf O O O Al In O In O Al O In O O O O O O O O Al In Al O", "tags": "11010011101110000100101101000010011000100000001101111100010111110011101111111111112121212122211211222122222122221212212212121221212111212111122211111111111111111111", "positions_angstrom": [[8.605, 5.114, 10.252], [5.686, 7.504, 9.622], [6.332, 1.3, 5.305], [1.268, 5.095, 12.79], [5.314, 8.679, 8.513], [4.929, 1.329, 6.159], [6.005, 3.767, 16.157], [7.394, 5.39, 12.977], [2.929, 9.005, 12.839], [9.841, 3.925, 7.032], [6.423, 4.273, 13.735], [7.067, 0.256, 14.971], [1.554, 3.036, 11.352], [1.359, 10.039, 5.552], [8.41, 9.022, 7.499], [3.289, 8.158, 5.732], [5.456, 6.79, 6.528], [7.182, 5.11, 18.757], [3.045, 9.826, 7.745], [9.927, 9.384, 7.07], [4.466, 6.564, 10.123], [8.284, 3.799, 7.494], [0.591, 0.329, 17.165], [8.917, 9.098, 11.562], [10.483, 0.13, 6.197], [0.149, 8.666, 14.153], [7.74, 1.018, 6.079], [6.879, 6.454, 7.223], [4.402, 2.863, 6.239], [0.426, 1.409, 7.067], [1.548, 0.685, 10.246], [3.821, 6.833, 6.511], [3.861, 0.31, 5.469], [4.07, 3.195, 14.435], [3.031, 4.559, 16.714], [8.003, 7.577, 6.894], [0.567, 2.962, 7.458], [3.082, 6.84, 7.989], [0.633, 2.019, 10.451], [7.867, 2.301, 7.066], [8.279, 9.181, 9.091], [9.19, 0.723, 5.326], [6.716, 6.516, 8.842], [3.444, 5.372, 5.885], [4.472, 10.071, 8.518], [1.948, 3.514, 6.884], [9.738, 1.682, 11.171], [4.107, 0.037, 10.02], [2.856, 9.693, 6.114], [10.408, 8.246, 15.778], [7.472, 4.976, 11.417], [3.371, 5.784, 9.2], [6.597, 8.112, 10.802], [0.548, 1.842, 16.461], [8.104, 3.951, 9.086], [0.556, 2.949, 9.076], [3.469, 4.04, 6.834], [1.768, 8.605, 13.884], [7.447, 10.14, 6.861], [7.666, 1.552, 14.175], [5.21, 4.308, 14.835], [2.465, 8.779, 11.243], [1.161, 4.6, 11.22], [10.086, 4.733, 10.832], [3.98, 4.497, 8.339], [5.157, 0.792, 7.692], [2.135, 5.381, 10.17], [6.921, 9.695, 13.763], [2.762, 10.374, 10.923], [7.414, 4.981, 6.798], [8.224, 8.254, 10.439], [8.845, 6.754, 10.107], [7.767, 6.877, 19.585], [2.28, 5.58, 19.846], [7.761, 1.35, 19.572], [4.25, 9.684, 18.251], [2.289, 0.232, 19.258], [8.845, 4.917, 13.647], [0.558, 8.185, 18.041], [2.935, 10.269, 15.993], [0.771, 5.691, 15.184], [7.724, 2.64, 18.059], [2.416, 9.571, 23.686], [4.966, 7.226, 17.759], [2.414, 2.887, 22.161], [2.392, 4.16, 18.48], [5.913, 8.136, 22.166], [9.435, 9.37, 17.398], [4.164, 6.733, 21.68], [5.882, 2.488, 19.979], [9.415, 9.568, 23.691], [7.663, 9.255, 21.874], [2.413, 1.511, 23.633], [7.804, 8.206, 17.98], [4.406, 4.802, 18.987], [4.166, 0.222, 23.258], [2.34, 9.42, 17.566], [9.204, 4.179, 18.255], [2.414, 6.762, 23.636], [0.664, 9.255, 21.87], [0.667, 6.734, 21.679], [5.911, 7.675, 20.092], [0.664, 4.005, 21.868], [5.914, 2.888, 22.161], [7.665, 0.221, 23.259], [2.412, 4.32, 23.687], [7.662, 6.735, 21.68], [2.494, 8.012, 19.94], [4.163, 1.484, 21.677], [7.664, 5.471, 23.259], [0.666, 1.483, 21.675], [9.414, 2.887, 22.16], [9.443, 5.572, 19.68], [5.915, 4.316, 23.69], [9.37, 0.18, 19.039], [4.164, 5.471, 23.262], [7.665, 1.483, 21.676], [6.008, 9.125, 17.355], [0.665, 5.471, 23.258], [9.414, 6.758, 23.634], [0.671, 1.391, 19.548], [4.164, 4.005, 21.873], [0.701, 5.544, 17.872], [9.414, 8.137, 22.165], [9.422, 8.006, 20.113], [4.167, 9.258, 21.869], [9.414, 1.507, 23.629], [8.785, 4.78, 16.513], [2.415, 8.138, 22.164], [4.328, 0.916, 19.429], [0.665, 0.222, 23.257], [2.6, 7.502, 16.603], [4.088, 6.754, 19.574], [9.471, 2.649, 20.031], [5.914, 9.565, 23.695], [10.093, 10.154, 14.025], [9.415, 4.318, 23.688], [6.305, 0.104, 18.998], [5.862, 3.675, 18.216], [4.224, 2.176, 17.892], [0.632, 6.807, 19.592], [5.915, 1.505, 23.628], [7.665, 4.005, 21.871], [5.911, 6.756, 23.636], [0.914, 6.831, 16.544], [2.242, 4.284, 14.814], [1.816, 2.287, 15.568], [3.876, 1.529, 15.763], [9.675, 2.167, 15.81], [4.261, 7.005, 16.131], [2.285, 2.682, 19.997], [8.944, 0.36, 12.516], [10.008, 7.448, 13.336], [4.466, 5.735, 14.918], [5.722, 0.489, 15.889], [6.872, 6.829, 13.348], [5.521, 8.194, 15.583], [0.629, 2.781, 17.924], [3.062, 0.165, 12.534], [7.921, 10.073, 16.243], [5.934, 8.222, 13.806], [8.166, 3.39, 15.146], [10.379, 5.826, 13.668], [4.312, 8.325, 13.204]]}, "structure_after_r2SCAN": {"cell_angstrom": [10.5, 10.5, 29.0], "elements": "Si Si O O O Si O Si Si O O Si O O Si O O O O O O Si O O Si Si Si Si O O O Si O O O O Si O Si O O O O O Si O O O Si O O Si O Si O O Si O O O Si O Si O O O O O Si O Si O Hf O Hf O O O O O O O O O Hf Hf Hf Hf O O O O O O O Hf Hf Hf O O O O O Hf Hf O O O O Hf O Hf O O O Hf O Hf Hf O Hf O O Hf O O O O Hf Hf Hf O Hf O O O O O Hf O Hf O O O Al In O In O Al O In O O O O O O O O Al In Al O", "tags": "11010011101110000100101101000010011000100000001101111100010111110011101111111111112121212122211211222122222122221212212212121221212111212111122211111111111111111111", "positions_angstrom": [[8.681, 5.101, 10.215], [5.708, 7.514, 9.624], [6.332, 1.3, 5.305], [1.446, 5.042, 12.746], [5.314, 8.679, 8.513], [4.929, 1.329, 6.159], [6.273, 3.764, 16.116], [7.632, 5.412, 12.962], [3.165, 9.03, 12.807], [9.841, 3.925, 7.032], [6.697, 4.283, 13.726], [7.352, 0.284, 14.945], [1.592, 2.988, 11.328], [1.359, 10.039, 5.552], [8.41, 9.022, 7.499], [3.289, 8.158, 5.732], [5.456, 6.79, 6.528], [7.521, 5.078, 18.699], [3.045, 9.826, 7.745], [9.927, 9.384, 7.07], [4.488, 6.574, 10.124], [8.284, 3.799, 7.494], [0.907, 0.32, 17.076], [9.022, 9.008, 11.532], [10.483, 0.13, 6.197], [0.433, 8.67, 14.092], [7.74, 1.018, 6.079], [6.879, 6.454, 7.223], [4.402, 2.863, 6.239], [0.426, 1.409, 7.067], [1.578, 0.65, 10.255], [3.821, 6.833, 6.511], [3.861, 0.31, 5.469], [4.359, 3.194, 14.353], [3.3, 4.474, 16.582], [8.003, 7.577, 6.894], [0.567, 2.962, 7.458], [3.082, 6.84, 7.989], [0.66, 1.987, 10.424], [7.867, 2.301, 7.066], [8.279, 9.181, 9.091], [9.19, 0.723, 5.326], [6.716, 6.516, 8.842], [3.444, 5.372, 5.885], [4.472, 10.071, 8.518], [1.948, 3.514, 6.884], [9.768, 1.644, 11.138], [4.156, 0.085, 10.01], [2.856, 9.693, 6.114], [10.701, 8.254, 15.717], [7.595, 4.983, 11.415], [3.406, 5.791, 9.189], [6.652, 8.084, 10.804], [0.844, 1.827, 16.374], [8.104, 3.951, 9.086], [0.556, 2.949, 9.076], [3.469, 4.04, 6.834], [2.059, 8.576, 13.889], [7.447, 10.14, 6.861], [7.935, 1.582, 14.16], [5.472, 4.31, 14.801], [2.616, 8.789, 11.247], [1.234, 4.556, 11.183], [10.162, 4.737, 10.815], [3.98, 4.497, 8.339], [5.157, 0.792, 7.692], [2.181, 5.354, 10.144], [7.201, 9.747, 13.708], [2.83, 10.396, 10.923], [7.414, 4.981, 6.798], [8.276, 8.217, 10.404], [8.896, 6.73, 10.02], [8.1, 6.851, 19.491], [2.624, 5.56, 19.745], [8.098, 1.332, 19.475], [4.566, 9.668, 18.19], [2.61, 0.223, 19.177], [9.096, 4.941, 13.597], [0.875, 8.169, 17.962], [3.264, 10.253, 15.922], [1.065, 5.705, 15.125], [8.058, 2.619, 17.968], [2.759, 9.532, 23.591], [5.31, 7.22, 17.663], [2.756, 2.848, 22.066], [2.738, 4.132, 18.377], [6.256, 8.096, 22.072], [9.744, 9.348, 17.325], [4.507, 6.693, 21.586], [6.217, 2.464, 19.898], [9.758, 9.528, 23.596], [8.006, 9.215, 21.779], [2.756, 1.471, 23.538], [8.124, 8.191, 17.9], [4.739, 4.802, 18.868], [4.509, 0.182, 23.163], [2.654, 9.417, 17.492], [9.549, 4.163, 18.157], [2.757, 6.722, 23.541], [1.007, 9.215, 21.776], [1.01, 6.694, 21.585], [6.251, 7.651, 20.002], [1.007, 3.965, 21.773], [6.257, 2.848, 22.066], [8.008, 0.181, 23.164], [2.754, 4.28, 23.592], [8.005, 6.695, 21.585], [2.83, 7.993, 19.848], [4.506, 1.444, 21.582], [8.007, 5.431, 23.165], [1.009, 1.443, 21.58], [9.757, 2.847, 22.066], [9.783, 5.549, 19.586], [6.258, 4.276, 23.595], [9.705, 0.171, 18.965], [4.506, 5.432, 23.167], [8.008, 1.443, 21.581], [6.325, 9.128, 17.285], [1.008, 5.431, 23.164], [9.757, 6.718, 23.539], [1.001, 1.379, 19.454], [4.507, 3.966, 21.778], [1.034, 5.53, 17.784], [9.757, 8.097, 22.07], [9.759, 7.978, 20.02], [4.51, 9.218, 21.774], [9.757, 1.467, 23.534], [9.07, 4.805, 16.448], [2.758, 8.098, 22.069], [4.647, 0.904, 19.343], [1.008, 0.182, 23.162], [2.926, 7.489, 16.561], [4.421, 6.74, 19.474], [9.807, 2.637, 19.94], [6.256, 9.526, 23.6], [10.379, 10.152, 13.914], [9.758, 4.278, 23.593], [6.638, 0.102, 18.893], [6.202, 3.66, 18.154], [4.519, 2.172, 17.824], [0.971, 6.776, 19.494], [6.258, 1.466, 23.533], [8.008, 3.966, 21.776], [6.254, 6.717, 23.541], [1.236, 6.836, 16.471], [2.488, 4.25, 14.686], [2.08, 2.249, 15.431], [4.159, 1.536, 15.689], [9.942, 2.19, 15.804], [4.58, 7.037, 16.045], [2.617, 2.668, 19.912], [9.065, 0.271, 12.477], [10.283, 7.459, 13.28], [4.763, 5.75, 14.867], [6.015, 0.497, 15.866], [7.148, 6.86, 13.345], [5.803, 8.241, 15.493], [0.982, 2.758, 17.832], [3.196, 0.192, 12.519], [8.226, 10.074, 16.18], [6.205, 8.271, 13.716], [8.449, 3.409, 15.083], [10.624, 5.844, 13.642], [4.592, 8.407, 13.106]]}, "run_times": ["melt and quench of 2 cells with the learned potential PET-MAD, 64 runs (164 atoms): 1,983 to 5,738 s each on 4 vCPUs (AMD EPYC, Intel Xeon).", "r²SCAN relaxation, 128 runs (164 atoms): 97 to 1,461 s each on 16 vCPUs (AMD EPYC, Intel Xeon).", "HSE06 single point, 4 runs (164 atoms): 412 to 609 s each on 16 vCPUs (AMD EPYC)."]}